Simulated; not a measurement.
{"formula": "Fe2IrB", "space_group": "Cmcm", "property": "optical response and colour of a metal", "method": {"name": "r²SCAN", "program": "dft", "known_error": "In our tests on 21 metals, its reflectance near 633 nm missed the measured one by 4 percentage points in the median, but by 19 to 28 in copper, TiN and AuAl₂, and in an earlier test by 38 in VN."}, "notes": ["The spectrum is that of independent particles, without local fields or spin–orbit coupling. The free electrons' damping isn't calculated, but taken as 0.1 eV. The transitions between bands are smeared by 0.1 eV, and their lifetimes, which would smooth peaks and dips, are left out.", "A reflectance is a flat surface's at normal incidence, and the colour is that of its mirror reflection in daylight. They and ε are means over polarisations. The film is free-standing and has that mean ε, and the sunlight is AM1.5G. The sphere is far smaller than the wavelength, and a value for a range is a mean over photon energy.", "These are the figures of the magnetic order that is given, and can change much with that order. The plasma energy and colour can be far off if the moments are false.", "The lowest plasmon is taken as the first energy at which ε₁ rises through zero with an ε₂ under 2, or under 5 if that zero is sharp.", "The remaining notes are on the crystal's structure and ground state.", "r²SCAN puts the magnetic metals Cr, Fe and Co too low in energy beside many of their compounds, so one that has been made can seem unstable, most of all where that element is among its competing phases.", "r²SCAN can give a metal moments that are too large, or that the real one lacks, and can choose the wrong order."], "values": {"unscreened_plasma_energy_of_free_electrons_eV": 4.37, "least_unscreened_plasma_energy_over_polarisations_eV": 4.24, "polarisation_of_plasmon_and_onset": "none, as they are those of the mean ε", "lowest_plasmon_eV": null, "interband_onset_eV": null, "reflectance_percent": {"450 nm": 57, "550 nm": 59, "633 nm": 58, "650 nm": 58}, "permittivity_at_633_nm": {"ε1": -0.29, "ε2": 27}, "interband_ε2": {"0.5 eV": 74, "0.75 eV": 56, "1 eV": 43, "1.25 eV": 35, "1.5 eV": 31, "2 eV": 26, "3 eV": 14, "5 eV": 9.1}, "plasmonic_quality_−ε1/ε2_at_633_nm": 0.01, "colour_CIELAB": {"L*": 81, "a*": -1, "b*": 2, "C*": 2}, "sunlight_absorbed_by_an_opaque_piece_percent": 38, "daylight_through_a_10_nm_film_percent": 18, "width_of_hyperbolic_range_eV": 0.0, "absorption_of_a_small_sphere_in_water_um2_per_um3": {"400 to 700 nm": 14, "700 to 1350 nm": 4.3}, "mean_interband_ε2_from_800_to_2500_nm": 46}, "structure": {"cell": {"a": 2.843, "b": 8.631, "c": 7.011}, "sites": [["Fe", "8f", 0, 0.1435, 0.0608], ["Ir", "4c", 0, 0.4317, 0.25], ["B", "4c", 0, 0.7418, 0.25]], "relaxed_in": "r²SCAN", "starting_structure": "a calculated one from the Alexandria database"}, "ground_state": {"method": "r²SCAN", "program": "dft", "energy_above_hull_meV_per_atom": 50, "magnetic_order": "ferromagnetic"}, "notes_on_the_results": {"notes": ["The free electrons' plasma energy is 4.37 eV (4.2 along a, 4.3 along b and 4.6 along c). The mean ε₁ first rises through zero at 1.87 eV, but with an ε₂ of 26 that is too damped to count as a plasmon. The mean ε has no plasmon up to 24 eV.", "The mean ε₂ of the transitions between bands is already over 1 at 0.3 eV, the lowest energy that is looked at, so no onset is given.", "At 633 nm, by axis, ε is 0.86 + 32i along a, 0.36 + 24i along b and −2.1 + 24i along c. Depending on the polarisation, it reflects 60% along a, 56% along b and 58% along c, a contrast of 4 points.", "The absorption of a small sphere of it in water has no strong, clear peak between 0.5 and 5 eV, but rises to 55 μm² per μm³ by 5 eV. The sphere's plasmon needs ε₁ near −3.5 and a small ε₂.", "From 6.61 eV to 8 eV, the highest that is looked at, ε₁ is negative for one polarisation and positive for another, and that is the widest of several such stretches. But to count as hyperbolic it has to be larger in size than ε₂ in both, and no such range is 0.05 eV wide. Within that stretch it comes nearest at 7.64 eV, where ε is 1.4 + 5.7i along a, −2.1 + 5.6i along b and −0.76 + 4.7i along c."]}, "run_times": {"this_property": ["r²SCAN single point with independent-particle optics (8 atoms, 960 k-points, 480-point k-mesh for the optics, 120 bands, k·p interpolation between the k-points, spin-polarised): 50 s on 16 vCPUs (AMD EPYC)."]}}